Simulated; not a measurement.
{"subject": "a clean grain boundary", "material": "Hf (hcp)", "boundary": "(21-31) twin boundary", "method": "Plane-wave PAW DFT in our DFT code, at 0 K, without vibrations or spin–orbit coupling. The cell is a periodic bicrystal of 106 atoms, with two equivalent boundaries about 14 Å apart. r²SCAN relaxed its atoms (to 0.01 eV/Å, from a shaken start in place of the program's test for saddles) and its third vector, with the other two held at r²SCAN's bulk lattice. The boundary's energy is the bicrystal's excess over the perfect crystal, on the same k-points in the plane. The work of separation is the energy to part one boundary into two faces in the same repeat, so it has no plastic work and no larger reconstruction. The faces are as the cut leaves them, and may keep part of the boundary. r²SCAN relaxed the faces on a coarser mesh, and their energy is on the bicrystal's. The values in PBEsol and RPBE are single points on r²SCAN's structures, scaled evenly to each method's own bulk volume. The bicrystal's mesh has 40 k-points, a Gaussian smearing of 0.15 eV is extrapolated to none, and the smooth cutoff's middle is 450 eV in r²SCAN, 450 eV in PBEsol and 450 eV in RPBE. The search for lower electronic states was on for these energies.", "search": "Potentials only proposed the structures. 5,110 trials, many with annealing, varied the grains' slide and the boundary's number of atoms, in repeats of up to 2 coincidence cells. Most ran on the learned potential NEP89, and the learned potential PET-MAD ranked the best. The first two searches, which were independent, ended on the same energy. r²SCAN relaxed 8 candidates, and this is the lowest that ended soundly, or the simplest within 0.003 J/m² plus 0.7% of it. The cut is the weakest that the potential found among 85 flat and wavy ones, with the two weakest compared in r²SCAN.", "lab_check": "This sort missed its lab check, of clean boundaries in metals. The median of three of our higher-energy boundaries stood for a polycrystal. The energies were measured hot, and ours are at 0 K. Works of separation are unchecked.", "our_tests": "These are of samples from all our crystals. Of 62 boundaries searched again, about three times as long and from other seeds, 4 fell by 3 to 5% in energy and no other by over 1%. In 30, grains 1.7 times as thick changed the energy by 1.3% on average (at most 6.5%), and the excess volume by 0.03 Å (10% of its mean). Relaxing 13 again, with no symmetry and the program's own tolerances and test for saddles, left 12 within 0.5%, while one grain of the other transformed. On six, VASP's r²SCAN was within 3% of our DFT code's in the work of separation, and in the energy within 4%, or 0.003 J/m² for a twin of 0.02.", "doubts": ["Some of these results are doubtful; see the notes after them."], "geometry": {"relation": "The upper grain is the lower one turned by 180° about the boundary's normal.", "disorientation_deg": 32, "lower_grain's_directions": {"x": "[-12-1-3]"}, "r²SCAN_lattice_constants_A": [3.198, 3.198, 5.047], "in_series": ["twins by 180° about the boundary's normal"]}, "boundary_energy_J_m2": {"r²SCAN": 0.892, "PBEsol": 0.836, "RPBE": 0.838}, "work_of_separation_J_m2": {"r²SCAN": 3.27, "PBEsol": 3.36, "RPBE": 2.74}, "agreement": "The methods agree on the sign of the boundary's energy, and span 6% of r²SCAN's value. The methods agree on the sign of the work of separation, and span 19% of r²SCAN's value.", "r²SCAN_plain_faces": {"about": "r²SCAN relaxed the perfect crystal's slab, 14 Å thick or more and in its smallest repeat, at the flat cut on this plane that the potential found weakest. Where the grains' planes differ, it's the mean of their two slabs. The work to those faces is the work of that cleaving less the boundary's energy.", "work_of_cleaving_the_perfect_crystal_J_m2": 4.1, "work_of_separation_to_those_faces_J_m2": 3.21}, "r²SCAN_form": {"about": "A bond joins atoms within 3.84 Å. An atom is disturbed if its nearest shells, of twelve or more atoms, lie, as a root mean square, over a tenth of the shortest bond from their places in either grain. A hole's radius is the distance from its middle to the nearest nucleus. Counts are for one boundary.", "excess_volume_A3_per_A2": 0.07, "repeat_in_coincidence_cells": 2, "repeat's_area_A2": 87.2, "the_boundary's_plane_is": "no mirror or glide plane", "disturbed_atoms_per_nm2": 31.0, "net_bonds_missing_per_nm2": 8.0, "bonds_cut_in_separation_per_nm2": 35.5, "shortest_distances_A": {"bicrystal": {"Hf–Hf": 2.79}, "bulk": {"Hf–Hf": 3.13}}, "roomiest_hole's_radius_A": {"bicrystal": 2.25, "bulk": 2.24}}, "r²SCAN_sites": {"about": "The 12 most disturbed of the boundary's unlike sites, and then the bulk's.", "columns": ["element", "height_over_the_boundary_A", "in_each_repeat", "bonds", "shortest_bond_A", "mean_bond_A", "voronoi_volume_A3"], "rows": [["Hf", 0.07, 1, 10, 2.79, 3.13, 22.9], ["Hf", 0.06, 1, 12, 2.95, 3.26, 23.9], ["Hf", 0.18, 1, 11, 2.85, 3.23, 24.0], ["Hf", 0.35, 1, 12, 2.8, 3.24, 22.6], ["Hf", -0.93, 1, 13, 2.97, 3.32, 24.4], ["Hf", -0.64, 1, 10, 2.83, 3.03, 21.2], ["Hf", -1.06, 1, 10, 2.95, 3.13, 23.4], ["Hf", 1.03, 1, 10, 3.01, 3.15, 23.6], ["Hf", 1.62, 1, 11, 2.85, 3.07, 20.8], ["Hf", -1.02, 1, 12, 3.04, 3.24, 24.1], ["Hf", 1.48, 1, 12, 2.83, 3.17, 21.9], ["Hf", 1.11, 1, 12, 3.01, 3.28, 24.2], ["Hf", "bulk", null, 12, 3.13, 3.16, 22.4]]}, "r²SCAN_other_forms": [{"repeat_in_coincidence_cells": 2, "boundary_energy_J_m2": 0.92, "excess_volume_A3_per_A2": 0.09}, {"repeat_in_coincidence_cells": 1, "boundary_energy_J_m2": 0.959, "excess_volume_A3_per_A2": 0.19}], "r²SCAN_structure": {"about": "The relaxed bicrystal, in Cartesian Å. One boundary lies at z = 13.66, and the other at about 0.", "cell": [[5.975, 0.0, 0.0], [2.587, 14.6, 0.0], [0.0, 0.0, 27.314]], "atoms": ["Hf 5.84 12.49 0.06", "Hf 6.66 9.31 0.07", "Hf 1.67 6.19 0.18", "Hf 1.68 3.22 0.35", "Hf 2.72 13.10 1.03", "Hf 4.52 5.61 1.11", "Hf 4.72 1.40 1.48", "Hf 3.00 8.26 1.62", "Hf 4.51 10.80 2.09", "Hf 1.56 0.91 2.22", "Hf 5.96 8.02 2.45", "Hf 6.19 3.68 2.70", "Hf 7.50 10.74 2.84", "Hf 6.23 13.48 3.16", "Hf 3.22 3.38 3.17", "Hf 2.01 6.06 3.41", "Hf 3.24 13.08 4.08", "Hf 4.97 5.88 4.36", "Hf 3.68 8.74 4.42", "Hf 5.34 1.34 4.44", "Hf 2.35 1.00 5.20", "Hf 5.47 11.14 5.26", "Hf 6.72 8.29 5.32", "Hf 1.18 3.88 5.54", "Hf 2.45 10.84 6.21", "Hf 4.17 3.52 6.28", "Hf 7.09 13.65 6.32", "Hf 2.87 6.37 6.52", "Hf 4.10 13.29 7.17", "Hf 5.87 6.03 7.41", "Hf 4.52 8.86 7.46", "Hf 6.21 1.54 7.51", "Hf 3.19 1.22 8.26", "Hf 6.28 11.35 8.34", "Hf 1.53 8.49 8.42", "Hf 2.11 4.10 8.52", "Hf 3.34 10.99 9.33", "Hf 7.89 13.84 9.36", "Hf 5.14 3.73 9.41", "Hf 3.77 6.60 9.57", "Hf 4.83 13.47 10.18", "Hf 6.77 6.19 10.61", "Hf 5.41 9.02 10.74", "Hf 1.17 1.71 10.77", "Hf 4.15 1.45 11.19", "Hf 7.06 11.60 11.22", "Hf 2.46 8.79 11.35", "Hf 2.85 4.14 11.36", "Hf 2.62 13.94 12.48", "Hf 4.40 6.79 12.60", "Hf 3.98 11.22 12.64", "Hf 5.46 3.76 12.72", "Hf 5.63 13.80 13.02", "Hf 2.73 2.10 13.71", "Hf 1.91 5.29 13.72", "Hf 6.89 8.41 13.84", "Hf 6.88 11.38 14.00", "Hf 5.84 1.50 14.69", "Hf 4.04 8.99 14.76", "Hf 3.84 13.20 15.13", "Hf 5.56 6.34 15.27", "Hf 4.05 3.80 15.75", "Hf 7.00 13.69 15.87", "Hf 2.61 6.58 16.10", "Hf 2.37 10.92 16.36", "Hf 1.06 3.86 16.50", "Hf 2.33 1.12 16.82", "Hf 5.34 11.22 16.83", "Hf 6.55 8.54 17.06", "Hf 5.32 1.52 17.74", "Hf 3.59 8.72 18.02", "Hf 4.88 5.86 18.08", "Hf 3.22 13.26 18.09", "Hf 6.21 13.60 18.86", "Hf 3.09 3.46 18.91", "Hf 1.84 6.31 18.98", "Hf 7.38 10.72 19.20", "Hf 6.11 3.76 19.87", "Hf 4.39 11.07 19.93", "Hf 1.47 0.95 19.98", "Hf 5.70 8.23 20.18", "Hf 4.47 1.31 20.83", "Hf 2.69 8.57 21.07", "Hf 4.04 5.74 21.12", "Hf 2.35 13.06 21.17", "Hf 5.37 13.38 21.92", "Hf 2.29 3.25 22.00", "Hf 7.03 6.11 22.08", "Hf 6.45 10.50 22.18", "Hf 5.22 3.60 22.98", "Hf 0.67 0.76 23.02", "Hf 3.42 10.87 23.06", "Hf 4.79 8.00 23.22", "Hf 3.73 1.13 23.84", "Hf 1.80 8.41 24.27", "Hf 3.15 5.58 24.39", "Hf 7.39 12.89 24.43", "Hf 4.41 13.15 24.85", "Hf 1.50 3.00 24.88", "Hf 6.10 5.81 25.01", "Hf 5.71 10.46 25.02", "Hf 5.94 0.66 26.13", "Hf 4.16 7.81 26.25", "Hf 4.58 3.38 26.30", "Hf 3.10 10.84 26.38", "Hf 2.94 0.80 26.68"]}, "notes_on_the_results": {"doubts": ["The grains are distorted even in their middles (an atom's neighbours lie up to 0.15 Å from their places), so the two boundaries interact. ", "Its other forms may differ from it only in their grains' thickness.", "51% of the cell's atoms fit neither grain, so this is a wide layer, perhaps of another phase, whose energy needn't be a sharp boundary's and may depend on the cell.", "In r²SCAN and RPBE the cleaved cell is spin-polarised."]}, "run_times": ["search for the boundary's low forms, on the learned potential NEP89 (in LAMMPS) and the learned potential PET-MAD, 2 runs: 728 to 783 s each on 16 vCPUs (AMD EPYC).", "r²SCAN relaxation of the bulk, in our DFT code (2 atoms): 24 s on 16 vCPUs (AMD EPYC).", "r²SCAN relaxation of one form of the boundary, with single points of it and of the perfect crystal, in our DFT code, 8 runs (48 to 106 atoms): 419 to 1,972 s each on 16 vCPUs (AMD EPYC, AMD EPYC 9755, Intel Xeon, Intel Xeon 6975P-C).", "r²SCAN single points of the bicrystal and the perfect crystal, in our DFT code (106 atoms): 2,644 s on 32 vCPUs (Intel Xeon).", "search for the weakest cut, on the learned potential PET-MAD (106 atoms): 86 s on 16 vCPUs (Intel Xeon).", "r²SCAN relaxation and single point of the cleaved cell, in our DFT code, 2 runs (106 atoms): 10,290 to 15,443 s each on 32 vCPUs (AMD EPYC, Intel Xeon).", "PBEsol relaxation of the bulk, in our DFT code (2 atoms): 19 s on 16 vCPUs (AMD EPYC).", "PBEsol single points of the bicrystal and the perfect crystal, in our DFT code (106 atoms): 32 s on one H100.", "PBEsol single point of the cleaved cell, in our DFT code (106 atoms): 43 s on one H100.", "RPBE relaxation of the bulk, in our DFT code (2 atoms): 31 s on 16 vCPUs (Intel Xeon).", "RPBE single points of the bicrystal and the perfect crystal, in our DFT code (106 atoms): 53 s on one H100.", "RPBE single point of the cleaved cell, in our DFT code (106 atoms): 141 s on one H100.", "r²SCAN single points of the bicrystal and the perfect crystal, in our DFT code, 2 runs (48 to 106 atoms): 34 to 62 s each on one H100.", "search for the perfect crystal's weakest flat cut, on the learned potential PET-MAD (28 atoms): 19 s on 8 vCPUs (AMD EPYC).", "r²SCAN relaxation and single point of the cleaved cell, in our DFT code (28 atoms): 64 s on one H100."]}